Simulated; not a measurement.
{"material": "amorphous SiO₂/largely crystalline HfO₂ with an oxide layer of 50% Gd and 50% Sm", "family": "dipole layers between amorphous silica and largely crystalline hafnia", "design": {"dopant": "Sm", "codopant": "Gd", "share": 50}, "added_cations_1e14_per_cm2": {"Gd": 3.63, "Sm": 3.63}, "method": "Learned potentials made this structure. NEP89 quenched the two films, and PET-MAD relaxed them, and then, with every mass set to 25 u, melted the middle of the stack at 5000 K, held it at 3200 K for 4.5 ps, cooled it to 1400 K in 9 ps and then to 100 K, and relaxed it. r²SCAN in VASP at 420 eV (PAW, Γ point, dipole correction) then relaxed it for up to 12 steps, towards 0.12 eV/Å. Atoms tagged 0 stayed where the potentials put them, and those tagged 2 moved as one body. A threshold shift is the vacuum step of a blank, which is the same stack with a layer of HfO₂, less this stack's. The learned potential is poor for open 4f shells, so it melted Y in place of Gd, and only the DFT relaxation tells the two apart. There Gd is trivalent, with its 4f electrons held in the core, so their levels are left out of the gap. The learned potential is poor for open 4f shells, so it melted Y in place of Sm, and only the DFT relaxation tells the two apart. There Sm is trivalent, with its 4f electrons held in the core, so their levels are left out of the gap. Our DFT code has no PAW file of Eu, Gd or Yb with 4f in the core, so VASP calculated these cells. The undoped ones are our DFT code's.", "check_against_measurements": "This method missed its check: for six elements, differences between mean shifts were 0.32 V off, where 0.25 was allowed and predicting no change gives 0.44. That supports a large change's direction, and not its size. The other quantities are unchecked. Measured with Gd alone, in other stacks: about −0.35 V from a cap of unknown dose, though +0.11 V without the gate's silicon overlayer (Caraveo-Frescas et al., Applied Physics Letters, 2012). No measured shift was compared for Sm.", "limits": "There is no silicon channel, gate metal or fixed charge, and the layer was put at the interface by hand. The potentials have no explicit long-range electrostatics. PET-MAD's energies favour large dipoles more than r²SCAN's do, so it probably exaggerates differences between layers. The slab's free faces can set its gap. The melt's height is fixed by an assumed volume for each oxide, which the added thickness mostly repeats.", "note": "This is one small glass. Its step scatters from glass to glass by 0.6 to 1.2 V, depending on the layer, so only the mean of many is a prediction. A state's shares are of its weight inside VASP's PAW spheres, and another division would give other shares.", "caution": "Some of these results are doubtful; see the notes after them.", "zero_of_the_shifts": "The blank only adds HfO₂ to HfO₂, which should shift nothing, yet its vacuum step lies 0.26 ± 0.05 V from that of the stack with no layer, for an unknown cause. So the zero of these shifts is unsure by about that much, and those from the blank were mostly more negative than the measured ones.", "threshold_shift_of_all_cells_V": {"mean": -0.564, "standard_error": 0.083, "cells": 127, "mean_from_the_stack_with_no_layer": -0.296}, "r2SCAN": {"vacuum_step_hafnia_less_silica_eV": -0.953, "slab_gap_eV": 4.5, "highest_filled_state_shares": {"O": 0.92, "Si": 0.0, "Hf": 0.05, "Sm": 0.01, "Gd": 0.01}, "lowest_empty_state_shares": {"O": 0.15, "Si": 0.0, "Hf": 0.85, "Sm": 0.0, "Gd": 0.0}, "threshold_shift_V": -0.47, "largest_force_left_eV_per_angstrom": 0.082, "dopants": {"Gd": {"effective_coordination_number": 5.82, "oxygen_bond_angstrom": 2.328, "share_of_its_oxygens_on_Si": 0.45, "share_of_its_oxygens_on_Hf": 0.6}, "Sm": {"effective_coordination_number": 4.96, "oxygen_bond_angstrom": 2.28, "share_of_its_oxygens_on_Si": 0.62, "share_of_its_oxygens_on_Hf": 0.43}}, "Si_O_Si_bridges": 41, "oxygens_on_one_Si": 14, "O_O_bonds": 0}, "structure_from_the_learned_potentials": {"cell_angstrom": [10.5, 10.5, 29.0], "elements": "O O Si O O O O O O Si Si O Si Si Si O O O Si O O O Si O O O Si Si O O Si O O O Si O Si O O Si O O O O O Si O Si O Si Si O O Si Si Si O O O O O Si O O O O Si Si O O O O Hf Hf O Hf O O Hf O Hf O O Hf Hf O Hf O Hf O O O O O O Hf O O O O O Hf O Hf O O Hf Hf O O Hf O O O O O O O O O Hf O O O O Hf O O Hf Hf Hf O O Hf O Hf Hf O O O O O Hf O Sm O Sm O O O O Gd O O O Sm O O Sm Gd O Gd O Gd", "tags": "10000100011111010100010000011110100100011101110110011100100100010010101011121212111122212122221111112211112121212221212212112212111122222222112211111111111111111111", "positions_angstrom": [[5.452, 4.222, 10.163], [2.27, 1.735, 8.354], [4.449, 5.534, 6.156], [8.019, 7.15, 5.164], [8.524, 3.012, 6.388], [0.196, 4.686, 10.502], [5.318, 6.712, 5.416], [0.569, 9.319, 8.604], [6.514, 10.289, 7.654], [2.954, 0.792, 9.498], [10.377, 7.477, 11.962], [5.828, 9.004, 9.775], [10.034, 2.092, 15.004], [3.583, 10.427, 13.11], [6.81, 8.898, 8.472], [6.736, 0.822, 14.127], [5.598, 1.404, 5.791], [8.335, 9.016, 9.094], [6.651, 0.181, 6.056], [6.735, 7.722, 7.362], [9.37, 0.597, 7.807], [4.159, 9.647, 11.801], [8.494, 4.187, 7.501], [1.124, 5.967, 8.279], [9.398, 8.479, 6.855], [2.342, 7.92, 7.133], [1.857, 1.486, 6.766], [9.583, 3.534, 10.17], [4.53, 0.98, 9.925], [0.988, 6.61, 12.873], [6.083, 1.47, 12.816], [7.057, 4.287, 8.201], [3.647, 6.775, 13.122], [2.818, 5.676, 6.062], [5.484, 4.293, 8.546], [2.387, 4.426, 13.186], [4.62, 2.615, 6.289], [8.17, 0.663, 5.619], [8.886, 5.684, 7.085], [7.651, 6.389, 12.946], [10.066, 8.978, 12.433], [6.525, 5.643, 12.034], [1.88, 10.378, 6.534], [7.112, 7.849, 13.386], [9.9, 2.163, 10.898], [1.079, 5.918, 9.923], [4.791, 5.529, 7.752], [2.5, 5.895, 12.479], [8.063, 5.363, 14.11], [1.972, 9.331, 7.768], [1.638, 6.504, 6.813], [8.118, 4.048, 10.708], [2.047, 0.249, 13.478], [6.63, 4.201, 11.297], [9.27, 1.555, 6.484], [6.573, 7.714, 5.742], [0.37, 7.311, 10.427], [0.367, 1.914, 6.207], [4.869, 4.063, 5.556], [6.398, 0.446, 11.585], [4.868, 2.918, 7.89], [9.285, 6.987, 6.202], [3.149, 9.836, 8.76], [6.38, 3.002, 12.399], [9.59, 3.572, 8.529], [6.321, 9.27, 5.269], [5.237, 10.225, 10.683], [9.541, 9.507, 8.111], [2.058, 0.775, 10.797], [3.066, 2.214, 5.969], [2.459, 5.832, 10.814], [0.346, 6.641, 5.811], [4.882, 4.895, 19.729], [8.161, 4.771, 19.479], [10.277, 0.534, 20.17], [3.133, 0.779, 22.299], [6.604, 0.506, 20.225], [8.382, 9.87, 21.82], [4.923, 9.853, 19.739], [6.631, 7.466, 23.834], [10.15, 1.562, 18.413], [9.771, 0.861, 13.966], [10.051, 5.444, 20.011], [6.9, 1.79, 18.601], [10.132, 6.026, 22.31], [3.128, 4.652, 23.784], [8.386, 3.362, 23.407], [3.211, 8.628, 19.484], [4.884, 8.613, 23.404], [10.393, 8.517, 19.3], [1.384, 7.142, 22.018], [4.881, 1.897, 22.013], [4.883, 7.145, 22.016], [3.13, 9.903, 23.767], [10.051, 8.946, 15.735], [8.396, 9.233, 19.458], [3.39, 3.727, 19.103], [1.402, 0.323, 18.084], [8.396, 0.286, 18.265], [1.807, 8.393, 16.936], [10.131, 7.465, 23.833], [3.133, 6.026, 22.31], [3.136, 0.598, 20.171], [1.477, 4.785, 19.568], [6.402, 8.599, 19.168], [10.324, 1.314, 16.4], [6.632, 6.029, 22.307], [3.133, 2.845, 14.354], [10.136, 2.212, 23.827], [0.984, 3.014, 18.696], [8.383, 8.616, 23.405], [4.895, 6.16, 18.188], [8.388, 4.621, 21.827], [1.387, 1.896, 22.008], [1.378, 9.868, 21.82], [6.298, 3.449, 19.509], [6.635, 9.908, 23.776], [10.318, 6.047, 15.91], [4.888, 9.869, 21.821], [10.137, 4.654, 23.784], [1.422, 9.704, 19.754], [3.133, 2.209, 23.834], [6.678, 5.916, 20.248], [1.516, 6.123, 18.089], [4.878, 4.618, 21.828], [4.882, 3.362, 23.408], [8.474, 7.842, 17.93], [6.633, 4.655, 23.778], [3.213, 7.312, 18.003], [6.517, 7.309, 17.316], [10.417, 7.505, 17.147], [3.107, 5.962, 20.224], [8.381, 7.145, 22.016], [10.134, 0.777, 22.3], [6.632, 2.215, 23.83], [1.383, 8.612, 23.405], [6.632, 0.78, 22.302], [3.135, 7.462, 23.836], [10.132, 9.906, 23.775], [8.384, 1.896, 22.014], [4.17, 9.696, 14.426], [4.996, 0.652, 18.19], [1.385, 3.361, 23.406], [1.383, 4.617, 21.825], [0.319, 0.562, 11.96], [6.84, 9.03, 15.916], [10.272, 4.934, 14.208], [4.562, 8.272, 16.823], [7.562, 5.331, 17.668], [8.94, 3.246, 15.102], [8.683, 2.874, 18.84], [8.393, 9.499, 14.402], [4.36, 1.464, 13.111], [4.658, 3.689, 15.024], [0.924, 2.892, 14.61], [3.025, 1.853, 18.212], [9.064, 6.548, 12.155], [6.554, 2.148, 16.713], [5.076, 7.652, 14.434], [5.443, 0.253, 15.981], [3.106, 1.456, 15.956], [1.41, 10.215, 15.776], [6.071, 6.261, 15.683], [6.87, 4.202, 15.699]]}, "structure_after_r2SCAN": {"cell_angstrom": [10.5, 10.5, 29.0], "elements": "O O Si O O O O O O Si Si O Si Si Si O O O Si O O O Si O O O Si Si O O Si O O O Si O Si O O Si O O O O O Si O Si O Si Si O O Si Si Si O O O O O Si O O O O Si Si O O O O Hf Hf O Hf O O Hf O Hf O O Hf Hf O Hf O Hf O O O O O O Hf O O O O O Hf O Hf O O Hf Hf O O Hf O O O O O O O O O Hf O O O O Hf O O Hf Hf Hf O O Hf O Hf Hf O O O O O Hf O Sm O Sm O O O O Gd O O O Sm O O Sm Gd O Gd O Gd", "tags": "10000100011111010100010000011110100100011101110110011100100100010010101011121212111122212122221111112211112121212221212212112212111122222222112211111111111111111111", "positions_angstrom": [[5.462, 4.255, 10.164], [2.27, 1.735, 8.354], [4.449, 5.534, 6.156], [8.019, 7.15, 5.164], [8.524, 3.012, 6.388], [0.225, 4.701, 10.502], [5.318, 6.712, 5.416], [0.569, 9.319, 8.604], [6.514, 10.289, 7.654], [3.033, 0.818, 9.47], [10.475, 7.482, 11.943], [5.852, 8.991, 9.784], [10.158, 2.151, 14.992], [3.664, 10.485, 13.098], [6.81, 8.898, 8.472], [6.835, 0.856, 14.074], [5.598, 1.404, 5.791], [8.338, 9.017, 9.091], [6.651, 0.181, 6.056], [6.735, 7.722, 7.362], [9.37, 0.597, 7.807], [4.259, 9.691, 11.804], [8.494, 4.187, 7.501], [1.124, 5.967, 8.279], [9.398, 8.479, 6.855], [2.342, 7.92, 7.133], [1.857, 1.486, 6.766], [9.592, 3.577, 10.162], [4.625, 0.969, 9.831], [1.167, 6.717, 12.809], [6.166, 1.521, 12.784], [7.057, 4.287, 8.201], [3.812, 6.773, 12.945], [2.818, 5.676, 6.062], [5.484, 4.293, 8.546], [2.471, 4.468, 13.102], [4.62, 2.615, 6.289], [8.17, 0.663, 5.619], [8.886, 5.684, 7.085], [7.758, 6.404, 12.909], [10.09, 8.952, 12.435], [6.61, 5.721, 11.976], [1.88, 10.378, 6.534], [7.286, 7.893, 13.309], [9.884, 2.199, 10.872], [1.106, 5.922, 9.904], [4.791, 5.529, 7.752], [2.617, 5.918, 12.378], [8.079, 5.38, 14.09], [1.972, 9.331, 7.768], [1.638, 6.504, 6.813], [8.139, 4.114, 10.674], [2.126, 0.284, 13.431], [6.662, 4.256, 11.278], [9.27, 1.555, 6.484], [6.573, 7.714, 5.742], [0.397, 7.322, 10.39], [0.367, 1.914, 6.207], [4.869, 4.063, 5.556], [6.472, 0.518, 11.526], [4.868, 2.918, 7.89], [9.285, 6.987, 6.202], [3.149, 9.836, 8.76], [6.433, 3.064, 12.381], [9.59, 3.572, 8.529], [6.321, 9.27, 5.269], [5.311, 10.253, 10.663], [9.541, 9.507, 8.111], [2.231, 0.9, 10.824], [3.066, 2.214, 5.969], [2.516, 5.836, 10.722], [0.346, 6.641, 5.811], [5.047, 5.015, 19.683], [8.327, 4.853, 19.441], [10.434, 0.62, 20.13], [3.296, 0.868, 22.236], [6.741, 0.614, 20.188], [8.546, 9.96, 21.757], [5.094, 9.916, 19.694], [6.795, 7.555, 23.77], [10.303, 1.668, 18.394], [9.91, 0.912, 13.96], [10.201, 5.554, 19.962], [7.054, 1.869, 18.574], [10.296, 6.116, 22.247], [3.292, 4.742, 23.721], [8.549, 3.451, 23.344], [3.358, 8.734, 19.46], [5.047, 8.703, 23.341], [10.583, 8.622, 19.251], [1.547, 7.232, 21.955], [5.044, 1.987, 21.95], [5.046, 7.234, 21.952], [3.294, 9.992, 23.704], [10.202, 9.001, 15.739], [8.594, 9.329, 19.424], [3.514, 3.954, 18.972], [1.543, 0.422, 18.046], [8.559, 0.384, 18.247], [1.989, 8.454, 16.888], [10.294, 7.554, 23.77], [3.296, 6.115, 22.247], [3.304, 0.687, 20.13], [1.638, 4.906, 19.53], [6.611, 8.695, 19.17], [10.449, 1.406, 16.398], [6.795, 6.118, 22.244], [3.235, 2.91, 14.298], [10.3, 2.302, 23.764], [1.104, 3.125, 18.729], [8.546, 8.706, 23.342], [5.061, 6.301, 18.172], [8.551, 4.71, 21.764], [1.55, 1.986, 21.945], [1.541, 9.958, 21.757], [6.405, 3.541, 19.42], [6.798, 9.998, 23.713], [10.426, 6.136, 15.893], [5.051, 9.959, 21.758], [10.301, 4.744, 23.722], [1.596, 9.822, 19.71], [3.296, 2.298, 23.77], [6.842, 5.996, 20.2], [1.664, 6.238, 18.06], [5.041, 4.708, 21.765], [5.045, 3.451, 23.346], [8.653, 7.942, 17.903], [6.796, 4.745, 23.715], [3.377, 7.423, 17.989], [6.691, 7.429, 17.314], [10.588, 7.579, 17.14], [3.271, 6.085, 20.183], [8.544, 7.235, 21.953], [10.298, 0.867, 22.237], [6.796, 2.304, 23.766], [1.546, 8.702, 23.342], [6.796, 0.869, 22.239], [3.298, 7.552, 23.773], [10.295, 9.996, 23.712], [8.547, 1.986, 21.951], [4.206, 9.74, 14.427], [5.182, 0.713, 18.178], [1.549, 3.451, 23.343], [1.546, 4.707, 21.762], [0.373, 0.555, 11.873], [7.01, 9.051, 15.886], [10.379, 4.997, 14.131], [4.749, 8.485, 16.917], [7.729, 5.445, 17.659], [9.04, 3.279, 15.066], [8.818, 2.965, 18.804], [8.555, 9.544, 14.384], [4.453, 1.51, 13.081], [4.72, 3.778, 14.998], [1.055, 2.938, 14.594], [3.216, 1.995, 18.139], [9.234, 6.469, 12.211], [6.668, 2.193, 16.694], [5.208, 7.687, 14.332], [5.563, 0.263, 15.98], [3.252, 1.529, 15.856], [1.557, 10.283, 15.731], [6.158, 6.353, 15.73], [6.961, 4.269, 15.728]]}, "notes_on_the_results": {"known_limit": "Where our DFT code holds a lanthanide's 4f shell in the core, it uses pslibrary's PAW files with an added f projector. That projector was set by agreement with VASP, so a repeat in VASP isn't wholly independent. "}, "run_times": ["melt and quench of 2 cells with the learned potential PET-MAD, 64 runs (164 atoms): 3,923 to 6,856 s each on 4 vCPUs (AMD EPYC).", "r²SCAN relaxation in VASP, 127 runs (164 atoms): 1,276 to 7,498 s each on 16 vCPUs (AMD EPYC, Intel Xeon).", "HSE06 single point in VASP, 4 runs (164 atoms): 1,474 to 2,266 s each on 16 vCPUs (AMD EPYC)."]}